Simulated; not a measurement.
{"molecule": "Rh(OH)", "what": "The cross section and rate for the ionisation of hydroxorhodium by electrons, with its polarisability, in the gas", "formula": "HORh", "ligands": {"OH": "hydroxo"}, "about": "Each species is calculated as one molecule in vacuum, in its lowest form found. Molecules are chosen to fill series, and some have never been made.", "series": ["The ions of M(OH), in the gas", "The ions of RhX, in the gas", "The ions of RhFₙ(OH), in the gas", "The ions of RhClₙ(OH), in the gas", "The ions of Rh(OH)ₙ, in the gas"], "method": {"structure": "The lowest form found of the neutral, a triplet, from starts that the learned potential OrbMol-v2 proposed. It was relaxed in ωB97X-D3(BJ), in PySCF.", "cross_section": "The binary-encounter-Bethe (BEB) model of Kim and Rudd (Phys. Rev. A 50, 3954), a formula with no fitted constant, on the binding and kinetic energies of Hartree–Fock orbitals from PySCF 2.15.1. Those are in def2-TZVP. The level with the largest share (83%) of the orbital that ωB97X-D3(BJ)'s ion lacks is moved to ωB97M-V's vertical ionisation energy, as is any that lies above that, and the others keep Hartree–Fock's energies, which are often too deep. The rates depend strongly on those levels, so they're rougher than the peak. It's the total over all the ions that a collision gives, but leaves out excitation followed by autoionisation. Orbitals of like energies are listed together. Atoms beyond Ne have that basis uncontracted, and SBKJC core potentials, after Huo and Kim (Chem. Phys. Lett. 319, 576). Ionisation from those cores is left out.", "on_G₀W₀'s_levels": "The same sum, on ωB97X-D3(BJ)'s orbitals in that basis, with their binding energies from PySCF's G₀W₀ (density-fitted, by analytic continuation), and with no level moved. Each estimates a band of the photoelectron spectrum, without spin–orbit coupling, though beyond about 20 eV a real band often breaks up into satellites. Levels that DFT puts deeper than 40 eV only keep DFT's energies, and are marked so. A level's make-up is Löwdin's, in the free atoms' orbitals. Each spin has levels of its own, which only roughly stand for the ion's multiplets.", "dipole_and_polarisability": "ωB97M-V without its VV10 term, in PySCF, with all electrons in x2c-TZVPPall and diffuse functions. The polarisability is the electronic part alone, from the dipole in small static fields."}, "checks_against_measurements": ["On 1 measured peak cross section of a transition metal's compound, BEB on Hartree–Fock's levels is off by 0.30 Å² (2.0%), but that is too few to judge. BEB on G₀W₀'s levels is off by 9.7%.", "The rates, and the cross sections away from the peak, aren't checked.", "On 23 measured first photoelectron bands of transition metals' compounds (mostly closed shells), G₀W₀ is off by a mean of 0.25 eV (2.6%) and at most 0.7 eV, which passes the limit of 5% that was set beforehand. Their deeper levels aren't checked.", "On 16 measured polarisabilities (of hydrides, halides, three metallocenes and OsO4), ωB97M-V is off by a mean of 0.31 Å³ (3.6%), which passes the limit of 6% that was set beforehand, as do its trends. It had no case like this one, so this counts as unchecked."], "vertical_ionisation_energy_eV": {"ωB97M-V": 8.46, "PBE0-D3(BJ)": 8.31, "r²SCAN-D4": 8.24, "B2GP-PLYP-D3(BJ)": 8.51, "CCSD(T)": 8.41}, "Hartree–Fock_orbitals_[binding_eV,kinetic_eV,electrons]": [[9.3, 60.8, 1], [9.3, 67.0, 1, "moved to the ionisation energy"], [10.3, 74.4, 2], [10.5, 69.3, 1], [11.0, 54.7, 1], [11.4, 75.1, 1], [11.8, 75.0, 1], [12.2, 74.4, 1], [12.7, 62.1, 1], [13.9, 67.2, 2], [15.8, 52.7, 1], [16.3, 54.8, 1], [33.0, 73.2, 2], [61.4, 65.1, 3], [65.7, 64.8, 3], [99.2, 43.2, 1], [102.6, 42.9, 1], [556.9, 794.5, 2]], "BEB_cross_section_Å²": {"10 eV": 0.126, "12 eV": 0.579, "15 eV": 1.63, "20 eV": 3.35, "30 eV": 5.58, "50 eV": 7.42, "70 eV": 7.92, "100 eV": 7.91, "200 eV": 6.64, "500 eV": 4.11, "1000 eV": 2.54}, "its_peak": {"eV": 83, "Å²": 7.98}, "BEB_rate_coefficient_for_Maxwellian_electrons_m³_per_s": {"kT = 2 eV": {"value": 3e-16, "with_the_methods'_highest_and_lowest_ionisation_energies": [3e-16, 3.2e-16]}, "kT = 3 eV": {"value": 2.2e-15, "with_the_methods'_highest_and_lowest_ionisation_energies": [2.2e-15, 2.2e-15]}, "kT = 5 eV": {"value": 1.3e-14, "with_the_methods'_highest_and_lowest_ionisation_energies": [1.3e-14, 1.3e-14]}, "kT = 10 eV": {"value": 5.9e-14, "with_the_methods'_highest_and_lowest_ionisation_energies": [5.9e-14, 5.9e-14]}}, "on_G₀W₀'s_levels": {"G₀W₀_levels_[binding_eV,kinetic_eV,electrons,make-up]": [[8.2, 71.2, 2, "96% Rh 4d"], [8.5, 60.7, 1, "52% Rh 4d, 28% O 2p"], [8.6, 74.2, 1, "88% Rh 4d"], [9.1, 74.8, 1, "51% Rh 4d, 47% O 2p"], [9.4, 73.6, 3, "94% Rh 4d"], [10.4, 56.4, 1, "85% O 2p"], [11.3, 61.2, 1, "74% O 2p, 22% Rh 4d"], [11.9, 62.7, 1, "51% O 2p, 49% Rh 4d"], [12.2, 64.1, 1, "60% O 2p, 36% Rh 4d"], [15.3, 55.3, 2, "67% O 2p"], [28.9, 74.4, 2, "76% O 2s"], [54.7, 65.2, 3, "100% Rh 4p", "DFT's"], [55.9, 65.1, 2, "100% Rh 4p", "DFT's"], [57.4, 65.3, 1, "99% Rh 4p", "DFT's"], [88.9, 43.7, 2, "100% Rh 4s", "DFT's"], [521.8, 793.9, 2, "100% O 1s", "DFT's"]], "BEB_cross_section_Å²": {"10 eV": 0.505, "12 eV": 1.43, "15 eV": 2.92, "20 eV": 4.99, "30 eV": 7.48, "50 eV": 9.43, "70 eV": 9.89, "100 eV": 9.73, "200 eV": 8.01, "500 eV": 4.88, "1000 eV": 3.0}, "its_peak": {"eV": 76, "Å²": 9.91}, "BEB_rate_coefficient_for_Maxwellian_electrons_m³_per_s": {"kT = 2 eV": 6.8e-16, "kT = 3 eV": 4.1e-15, "kT = 5 eV": 2e-14, "kT = 10 eV": 8.3e-14}, "agreement": "Its first level, at 8.13 eV, is 4% below ωB97M-V's vertical ionisation energy without its spin–orbit shift. Its peak is 24% above that on Hartree–Fock's levels, and its rate at kT = 3 eV is 90% above theirs."}, "in_ωB97M-V": {"dipole_moment_D": 3.53, "mean_polarisability_Å³": 5.57}, "atoms_in_ωB97X-D3(BJ)_Å": "Rh 0.000 0.000 0.000; O -0.876 1.052 -1.333; H -0.307 1.678 -1.792", "run_times": ["ωB97X-D3(BJ) relaxations of a neutral species, with its vibrations, and its single points in four functionals and with spin–orbit coupling, and its ions at that structure, its Hartree–Fock orbitals and its dipole in small fields, in PySCF (3 atoms): 441 s on 4 vCPUs (AMD EPYC).", "ωB97X-D3(BJ) single points of a neutral and its cation, with the neutral's Hartree–Fock orbitals and G0W0 levels, in PySCF (3 atoms): 21 s on 4 vCPUs (AMD EPYC)."]}